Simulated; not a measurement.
{"formula": "CoCr2O4", "space_group": "Fd-3m", "property": "a calculation that gave no result", "of": {"calculation": "a slab", "settings": {"faces": 3, "most_electrons": 3000, "hybrid_electrons": 1650, "states": true, "thickness": 12, "hybrid": true}, "face": "(1 1 1)", "cut": "1 of 2"}, "method": {"name": "a slab, for the crystal as relaxed in r²SCAN+U (U = 2.3 eV on Co and 1 eV on Cr)", "program": "dft"}, "notes": ["The remaining notes are on the crystal's structure and ground state.", "In our tests on oxides, the gap in r²SCAN with a U missed measured ones by 0.5 eV on average, and was about as often too wide as too narrow.", "r²SCAN+U can choose the wrong magnetic order, or give one to a crystal that really has none."], "structure": {"origin_choice": 2, "cell": {"a": 8.351}, "sites": [["Co", "8a", 0.125, 0.125, 0.125], ["Cr", "16d", 0.5, 0.5, 0.5], ["O", "32e", 0.2619, 0.2619, 0.2619]], "relaxed_in": "r²SCAN+U (U = 2.3 eV on Co and 1 eV on Cr)", "starting_structure": "a measured one from the Crystallography Open Database"}, "ground_state": {"method": "r²SCAN+U", "program": "dft", "energy_above_hull_meV_per_atom": 0, "magnetic_order": "ferrimagnetic"}, "notes_on_the_results": {"notes": ["The slab of (1 1 1) gave no values. A run needed more time or memory than it was given."]}, "run_times": {"this_calculation": ["The learned potential PET-OMat, first guess at the structure, which DFT may not use (14 atoms): 7 s on 4 vCPUs (Intel Xeon).", "The learned potential PET-OMat, screening and relaxations of candidate slabs, 4 runs: from 63 s (at most 96 atoms, 1 face) to 2.6 min (at most 96 atoms, 6 faces) on 16 vCPUs, summing to 7.3 min.", "r²SCAN+U single point, 12 runs (spin-polarised): from 31 s (56 atoms, 6 k-points, cell with vacuum) to 15 min (70 atoms, 16 k-points, cell with vacuum) on 16 vCPUs (AMD EPYC), summing to 56 min.", "r²SCAN+U single point, 5 runs (spin-polarised): from 15 s (14 atoms, 108 k-points) to 33 s (28 atoms, 40 k-points) on 4 vCPUs (AMD EPYC), summing to 1.7 min.", "r²SCAN+U single point (70 atoms, 100 k-points, spin-polarised, cell with vacuum): 8.9 min on 32 vCPUs (AMD EPYC).", "r²SCAN+U relaxation in a fixed cell, 8 runs (spin-polarised): from 33 s (14 atoms, 108 k-points, 5 steps) to 21 min (84 atoms, 4 k-points, cell with vacuum, 10 steps) on 16 vCPUs (AMD EPYC), summing to 41 min.", "r²SCAN+U relaxation in a fixed cell, 2 runs (spin-polarised, cell with vacuum): 10 min (84 atoms, 25 k-points, 3 steps) and 19 min (140 atoms, 12 k-points, 7 steps) on 32 vCPUs (AMD EPYC).", "r²SCAN+U single point, out of memory (70 atoms, 100 k-points, spin-polarised, cell with vacuum): 23 s on 32 vCPUs (AMD EPYC).", "r²SCAN+U single point with band energies, 2 runs (spin-polarised, cell with vacuum): 7.2 min (84 atoms, 12 k-points, bands at 29 k-points) and 19 min (140 atoms, 15 k-points, bands at 22 k-points) on 16 vCPUs (AMD EPYC).", "r²SCAN+U single point with band energies (14 atoms, 4×4×4 k-mesh, bands at 1 k-point, spin-polarised): 7 s on 4 vCPUs (AMD EPYC).", "HSE06 single point with band energies (14 atoms, 4×4×4 k-mesh, bands at 2 k-points, spin-polarised): 37 s on 16 vCPUs (AMD EPYC).", "HSE06 single point, with its SCF unconverged (84 atoms, 6 k-points, spin-polarised, cell with vacuum): 20 min on 32 vCPUs (AMD EPYC).", "HSE06 single point, with its SCF unconverged (56 atoms, 6 k-points, spin-polarised, cell with vacuum): 15 min on 16 vCPUs (AMD EPYC).", "HSE06 single point, unfinished (84 atoms, 6 k-points, spin-polarised, cell with vacuum): 5.0 h on 32 vCPUs (AMD EPYC).", "HSE06 single point, unfinished (56 atoms, 6 k-points, spin-polarised, cell with vacuum): 10 h on 16 vCPUs (AMD EPYC).", "Together these used 391 vCPU-hours."]}}